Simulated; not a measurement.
{"formula": "VRu", "space_group": "Pm-3m", "property": "surface energy and work function", "of": {"face": "(1 0 0)", "termination": "half a plane of Ru, with V at 1.50 Å beneath it as cut"}, "method": {"name": "r²SCAN on a slab", "program": "dft", "known_error": "In our r²SCAN tests on four faces of Fe and Ni, work functions were 0.25 to 1.0 eV too low, and Fe's mean surface energy matched measurement; other magnets' are untested."}, "notes": ["The slab was started in the crystal's magnetic order, and no other was tried at the face.", "The surface stress is rough: in our test on one face of a metal, it went from 0.8 to 1.9 N/m with the mesh and the thickness.", "The moments are sizes, for each element's outermost atoms, however deep those lie. Each is within a sphere whose radius is about 0.4 of its atom's shortest bond, so a change in that bond at the face changes the value by that alone.", "The cut leaves half of one plane on each side, and a face that ends in a whole plane can have very different values.", "The cut breaks 44.5 V–Ru (2.60 Å), 33.4 Ru–Ru (3.00 Å) and 11.1 V–V (3.00 Å) bonds per nm², for the two new faces together.", "The slab is bare and stoichiometric. A learned potential (PET-OMat) chose its cut and starting positions, from which r²SCAN relaxed it. A reconstruction may have been missed, and no other thickness was tried.", "The remaining notes are on the crystal's structure and ground state.", "A real form can lie above another if it is made at high pressure or temperature. DFT can also misrank two forms, as r²SCAN puts rutile above anatase, and hcp Co above bcc.", "r²SCAN can give a metal moments that are too large, or that the real one lacks, and can choose the wrong order."], "structure": {"cell": {"a": 2.997}, "sites": [["V", "1a", 0, 0, 0], ["Ru", "1b", 0.5, 0.5, 0.5]], "relaxed_in": "r²SCAN", "starting_structure": "a calculated one from the Materials Project", "slab": {"atoms": 20, "thickness_A": 15.0, "surface_cell": {"a": 4.24, "b": 4.24, "gamma": 90.0}}}, "values": {"surface_energy_J_per_m2": 2.97, "work_function_eV": 3.65, "tensile_surface_stress_averaged_over_directions_N_per_m": 3.2, "outer_atoms_move_out_from_slab_middle_A": {"Ru": -0.3}, "moment_within_spheres_of_topmost_atoms_μB": {"V": 1.13}, "their_moment_within_spheres_in_the_crystal_μB": {"V": 0.93}}, "ground_state": {"method": "r²SCAN", "program": "dft", "energy_above_hull_meV_per_atom": 16, "magnetic_order": "ferromagnetic"}, "notes_on_the_results": {"notes": ["Another cut of this face gives 2.64 J/m², as the mean of its two sides.", "The remaining notes are on the crystal's structure and ground state.", "Another structure of this formula, one from OQMD in space group Pmma, lies 6 meV per atom below the crystal."]}, "run_times": {"this_property": ["The learned potential PET-OMat, screening and relaxations of candidate slabs, 3 runs (at most 96 atoms): from 24 s (1 face) to 34 s (7 faces) on 16 vCPUs (AMD EPYC), summing to 82 s.", "r²SCAN relaxation in a fixed cell, 5 runs (spin-polarised, cell with vacuum): from 64 s (14 atoms, 81 k-points, 5 steps) to 13 min (28 atoms, 45 k-points, 7 steps) on 16 vCPUs, summing to 24 min.", "r²SCAN single point, 5 runs (spin-polarised, cell with vacuum): from 53 s (14 atoms, 169 k-points) to 8.2 min (28 atoms, 104 k-points) on 16 vCPUs (AMD EPYC), summing to 13 min.", "r²SCAN single point, 5 runs (spin-polarised): from 15 s (2 atoms, 7,942 k-points) to 2.2 min (4 atoms, 3,952 k-points) on 4 vCPUs (AMD EPYC), summing to 4.2 min.", "Together these used 11 vCPU-hours.", "These runs were for 5 cuts of its faces together."]}}